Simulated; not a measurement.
{"formula": "Cs2LiPaSe4", "space_group": "P2/m", "property": "Bader charges", "method": {"name": "r²SCAN+rVV10, with Bader's analysis of the density", "program": "our DFT code", "known_error": "In our tests on over 100 crystals, our DFT code's and VASP's mean charges of an element differed by 0.01 e in the median, and by about 0.3 e at most, in perchlorates, where our DFT code's match a calculation with all the electrons."}, "notes": ["A Bader charge is not an oxidation state: in a salt it's usually smaller, and in an alloy it also counts how the atoms share the space.", "Our own script averages the atoms' charges, and gives any maximum of the density on a bond between two like atoms of a non-metal or metalloid to those atoms.", "The values leave out spin–orbit coupling.", "The remaining notes are on the crystal's structure and ground state.", "Few compounds of Pa have been made, so a missing competing phase is likelier than usual.", "The gap in r²SCAN+rVV10 is typically 20 to 30% too narrow, by our tests.", "With spin–orbit coupling a gap in r²SCAN+rVV10 is usually too narrow, so it needn't be nearer the real one than the gap without."], "structure": {"cell": {"a": 7.059, "b": 4.309, "c": 8.594, "beta": 106.63}, "sites": [["Cs", "1a", 0, 0, 0], ["Cs", "1e", 0.5, 0.5, 0], ["Li", "1f", 0, 0.5, 0.5], ["Pa", "1g", 0.5, 0, 0.5], ["Se", "2m", 0.2483, 0, 0.6827], ["Se", "2n", 0.2776, 0.5, 0.3186]], "relaxed_in": "r²SCAN+rVV10", "starting_structure": "a calculated one from the Alexandria database"}, "values": {"mean_charges_e": {"Cs": 0.77, "Li": 0.91, "Pa": 2.18, "Se": -1.16}, "mean_basin_volumes_Å3": {"Cs": 36.7, "Li": 4.3, "Pa": 20.4, "Se": 38.1}}, "ground_state": {"method": "r²SCAN+rVV10", "program": "our DFT code", "energy_above_hull_meV_per_atom": 31, "magnetic_order": "none"}, "run_times": {"this_property": ["Our DFT code, r²SCAN+rVV10 single point with Bader charges (8 atoms, 144 k-points): 70 s on 4 vCPUs (Intel Xeon)."]}}